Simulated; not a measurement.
{"formula": "MnWO4", "space_group": "P2/c", "property": "how the gap and the moments change with volume and pressure", "method": {"name": "a calculation under pressure, starting from the crystal as relaxed in vdW-DF-cx", "program": "VASP 6.6.1", "run_in": "vdW-DF-cx", "as_run": ["VASP calculated the response to pressure, in vdW-DF-cx."], "in_general": "The crystal is held at 2% less and more volume, or 1% if its gap is narrow, with its shape and atoms relaxed, in the ground state's own method and magnetic order. The gap is that method's own, and not a hybrid's. No slope counts where the two sides differ widely, as when another band edge or spin state takes over. Our DFT code or VASP gives each cell's forces, stress, moments and levels. Our DFT code relaxes the atoms, and our own scripts do so for VASP, whose stress they correct for its cutoff. They also choose the cells and take differences."}, "structure": {"cell": {"a": 4.726, "b": 5.715, "c": 4.98, "beta": 91.08}, "sites": [["Mn", "2e", 0, 0.1762, 0.25], ["W", "2f", 0.5, 0.6778, 0.25], ["O", "4g", 0.2425, 0.1234, 0.5994], ["O", "4g", 0.283, 0.394, 0.0624]], "relaxed_in": "vdW-DF-cx", "starting_structure": "a measured one from the Crystallography Open Database"}, "values": {"gap's_slope_with_the_logarithm_of_the_volume_in_eV": 4.49, "gap's_slope_with_pressure_in_meV_per_GPa": -34.5, "least_direct_gap's_slope_with_the_logarithm_of_the_volume_in_eV": 5.05, "growth_of_the_moments_for_1%_more_volume_in_%": 0.36, "bulk_modulus_under_hydrostatic_pressure_in_GPa": 130}, "notes_on_the_results": {"notes": ["VASP calculated the response to pressure, in vdW-DF-cx.", "Under pressure: with 2% less and more volume (steps of 0.02 in ln V), and the shape and atoms relaxed, in the same magnetic order, the pressure changes by +2.74 and −2.47 GPa, which is a bulk modulus of 130 GPa. Each 1% of volume changes a by 0.39%, b by 0.42% and c by 0.19%.", "The vdW-DF-cx gap changes by −86 meV when squeezed and by +93 meV when stretched, so dE/d ln V is 4.49 eV and dE/dP is −34.5 meV per GPa.", "The least direct gap changes by −110 meV when squeezed and by +92 meV when stretched, so its dE/d ln V is 5.05 eV and its dE/dP is −38.8 meV per GPa.", "The integral of the spin density's size, which is 0.78 μB per atom, changes by −0.76% when squeezed and by +0.68% when stretched, so d ln m/d ln V is 0.36."]}, "run_times": {"this_calculation": ["The learned potential PET-OMat, finite-difference Hessian to precondition DFT's relaxation, 7 runs (24 atoms): 11 to 13 s each on 4 vCPUs (AMD EPYC), summing to 85 s.", "VASP, vdW-DF-cx relaxation in a fixed cell, 7 runs (24 atoms, 144 k-points, spin-polarised): from 12 min (2 steps) to 27 min (4 steps) on 32 vCPUs, summing to 2.4 h.", "VASP, vdW-DF-cx single point with band energies, 3 runs (24 atoms, 144 k-points, bands at 46 k-points, spin-polarised): 9.8 to 27 min each on 32 vCPUs, summing to 49 min.", "Together these used 103 vCPU-hours."]}}